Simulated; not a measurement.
{"film": "amorphous Ga–Zn oxide (Ga:Zn = 2:1)", "defect": "one added H", "method": "Plane-wave PAW DFT in VASP 6.6.1, with the potentials In_d, Ga_d_GW, Zn, O and H, at 450 eV, in a periodic amorphous cell of about 72 metal atoms, made self-consistent at the one k-point (¼, ¼, ¼). Each run begins with a rough one in PBEsol, which in a charged cell gives a BRMIX warning, as it starts from neutral atoms. Every run is a single point at a structure that r²SCAN relaxed in our DFT code, in a cell that a learned potential had quenched. A defect's structure is a minimum from a search about one site. It needn't be the lowest there, nor its charge the stable one. The cell has one defect for about 100 O, and a uniform background cancels any charge. Its O are matched to the perfect film's by the least movement, which also names any vacant site, and a distance from the defect is from the nearest of that site and its H. r²SCAN and LAK are meta-GGAs, and HSE06 is a screened hybrid. A quadrupole coupling, as NMR sees it, is C_Q = eQV_zz/h, where V_zz is the largest principal value in size of the electric field gradient at the nucleus, with the atoms at rest and no spin. η is that tensor's asymmetry, from 0 to 1, and near 1 the sign of C_Q means little. Q is 2.85783 for ²H, −25.58 for ¹⁷O, 772 for ¹¹⁵In, 107 for ⁷¹Ga and 122 for ⁶⁷Zn, in mb (Pyykkö, Mol. Phys. 116, 1328, 2018), the last good to 8%. The cores are frozen, so their polarisation is left out. The atoms described are any H, any hydroxyl's O, the nearest metal to any H on metal and, where electrons are trapped, the nearby metal or pair of metals whose spheres gain most s electrons in r²SCAN. Beside an H, those must also match the metals that hold the electrons in our DFT code. If that leaves no O or no metal, the most changed one is added, which is that within 4 Å whose 1s level the defect moves most, up or down. In, Ga and Zn count as bonded to O within 2.65, 2.35 and 2.5 Å, and to H within 2.45, 2.2 and 2.25, and H to O within 1.3.", "film's_making": "The film is modelled by 8 cubic, periodic and stoichiometric cells of 168 atoms, with no surface and no hydrogen of their own. A learned potential cooled each from a melt, at 10 K/ps from 1,900 to 700 K, at no pressure. r²SCAN relaxed the cells to zero pressure, though a cube keeps a shear stress of about 1 GPa, and aged them: it put a vacancy (neutral, and +2) or a proton at each O, or a hydride beside each metal atom, relaxed, undid that and relaxed again, and kept any form that was over 0.04 eV lower with no O–O or metal–metal bond. A wider search can still find lower ones. A sputtered or ALD film isn't made so, and its structure may differ.", "known_errors": "Against PySCF's r²SCAN with all electrons in 11 small molecules, the gradients at In, Ga and Zn were on average 10 to 12% too small with the usual potentials, and 2 to 4% with semicore ones, which free the next s and p shells. With either they were about 4% too small at O, and 3% too large at H. In four cells of amorphous InGaZnO₄, semicore potentials raised In's by 10%, Ga's by 9% and Zn's by 4%. No value here is corrected for that. In five defects' cells with the usual potentials, a cutoff of 600 eV or four k-points moved an element's in r²SCAN by under 1% on average. No larger cell was tried, and no second code has repeated a film.", "lab_check": "Against seven measured couplings of Zn, Ga and O in crystalline oxides and hydroxides, r²SCAN's median miss was 20%, which misses our bar of 15%, LAK's 20% and HSE06's 18%. r²SCAN's were 20 to 26% too small at three Ga, 43% at the one Zn, and up to 17% too large at three O. With semicore potentials, which we tried afterwards, its median miss was 18%. We found none at In or H, or in a film.", "series": "Quadrupole couplings: added H atoms in amorphous Ga–Zn oxide (Ga:Zn = 2:1)", "cell": {"name": "cell 2, site 87", "atoms_with_no_defect": "Ga48 Zn24 O96", "side_Å": 12.77, "film's_density_g/cm³": 5.08}, "charge": "+1", "hydrogen_is": "a hydroxyl", "atoms_within_4_Å_of_the_defect_or_described_below,_by_their_numbers_in_this_cell,_xyz_in_Å": "H 168: 0.00 0.00 0.00; O 87: 0.56 0.77 -0.24; O 101: -1.16 -1.44 0.79; Ga 11: -0.48 2.38 0.01; Ga 1: 2.15 0.72 1.00; O 82: 1.11 -0.06 2.33; Zn 53: -2.53 -0.27 1.19; Zn 63: 0.19 -1.77 2.23; O 93: -2.18 1.87 0.72; Zn 71: -0.10 1.32 2.97; O 148: -1.62 2.30 -1.67; O 88: 0.07 2.85 1.79; O 167: 2.97 1.90 -0.36; Zn 58: 0.30 -2.06 -2.90; O 107: -3.32 -0.08 -1.40; Ga 46: -3.15 1.66 -0.88; O 83: -1.99 0.53 3.04; O 129: 1.47 -0.66 -3.40; O 120: 3.64 -0.62 0.76; O 140: 1.02 -3.40 1.31; Zn 48: -2.34 -2.92 0.56; O 90: 1.24 -3.23 -1.75; Zn 59: 0.75 1.06 -3.66; O 144: 0.39 3.81 -0.79", "about_this_form": ["The film doesn't go back once this defect is undone, so its changes include a lasting rearrangement."], "nuclei": [{"nucleus": "²H of atom 168", "is": "a hydroxyl's H", "neighbours_(and_how_many_O_each_metal_has)": "nearest O at 0.983 and 2.01 Å; its O has Ga at 1.94 Å (5 O), Ga at 2.01 Å (5 O)", "C_Q_MHz": {"r²SCAN": 0.241, "LAK": 0.241, "HSE06": 0.242}, "η": {"r²SCAN": 0.07, "LAK": 0.07, "HSE06": 0.07}}, {"nucleus": "¹⁷O of atom 87", "is": "a hydroxyl's O", "neighbours_(and_how_many_O_each_metal_has)": "Ga at 1.94 Å (5 O), Ga at 2.01 Å (5 O); H at 0.983 Å", "from_the_defect_Å": 0.98, "in_the_perfect_film": "Ga at 1.90 Å (5 O), Zn at 1.90 Å (4 O), Zn at 1.95 Å (4 O)", "moved_from_there_Å": 0.82, "in_the_perfect_film_in_r²SCAN": {"C_Q_MHz": 4.07, "η": 0.42}, "C_Q_MHz": {"r²SCAN": 5.88, "LAK": 5.76, "HSE06": 5.98}, "η": {"r²SCAN": 0.88, "LAK": 0.96, "HSE06": 0.86}}, {"nucleus": "⁶⁷Zn of atom 48", "is": "the most changed metal within 4 Å", "neighbours": "O at 1.91, 1.92, 2.01 and 2.04 Å; nearest metal Zn at 2.73 Å", "from_the_defect_Å": 3.79, "in_the_perfect_film": "O at 1.84, 1.93, 1.97 and 2.05 Å; nearest metal Ga at 2.90 Å", "moved_from_there_Å": 0.17, "in_the_perfect_film_in_r²SCAN": {"C_Q_MHz": 31.2, "η": 0.33}, "C_Q_MHz": {"r²SCAN": 32.5, "LAK": 32.9, "HSE06": 32.8}, "η": {"r²SCAN": 0.26, "LAK": 0.25, "HSE06": 0.28}}], "other_atoms_within_4_Å": {"columns": "the atom (and its neighbours), its distance from the defect in Å, C_Q in MHz in the perfect film in r²SCAN, the same here in r²SCAN, LAK and HSE06, and η here in r²SCAN", "rows": ["O 101 (Zn3) 2.01 5.22 2.54 -2.35 2.66 0.95", "Ga 11 (5 O) 2.43 15.1 16.0 16.3 16.6 0.80", "Ga 1 (5 O, was 4 O) 2.48 -27.7 -23.5 -23.8 -24.5 0.67", "O 82 (GaZn2, was GaZn3) 2.58 -4.36 5.01 4.75 5.13 0.66", "Zn 53 (4 O) 2.81 -42.0 -38.9 -39.3 -41.0 0.50", "Zn 63 (5 O) 2.85 -28.1 18.0 18.4 18.4 0.30", "O 93 (Ga3Zn) 2.96 -1.90 2.40 2.16 2.57 0.14", "Zn 71 (4 O) 3.25 8.4 -9.9 -10.0 -10.3 0.81", "O 148 (Ga3) 3.27 4.63 5.09 4.65 5.33 0.31", "O 88 (GaZn3) 3.37 2.87 2.55 2.43 2.64 0.44", "O 167 (Ga2Zn2) 3.55 3.51 2.84 2.69 2.94 0.72", "Zn 58 (3 O) 3.57 61.5 59.0 59.7 59.2 0.19", "O 107 (Ga2Zn) 3.60 4.57 3.99 3.75 4.17 0.58", "Ga 46 (4 O, was 5 O) 3.67 9.2 14.4 14.5 14.7 0.75", "O 83 (Ga2Zn2, was Ga2Zn) 3.68 6.24 3.40 3.28 3.48 0.60", "O 129 (GaZn2) 3.77 4.71 3.97 3.69 4.13 0.73", "O 120 (Ga3) 3.77 5.99 6.15 5.73 6.42 0.28", "O 140 (Ga2Zn) 3.79 -5.07 4.85 4.43 5.09 0.91", "O 90 (Ga2Zn) 3.88 5.31 5.50 5.02 5.73 0.43", "Zn 59 (4 O) 3.88 24.9 -28.3 -28.4 -29.5 0.93", "O 144 (Ga2Zn) 3.91 4.90 5.80 5.48 5.97 0.08"]}, "run_times": ["r²SCAN ground state, with core levels and field gradients, in VASP, 2 runs (168 to 169 atoms): 451 to 506 s each on 16 vCPUs (AMD EPYC, Intel Xeon).", "LAK ground state, with core levels and field gradients, in VASP (169 atoms): 613 s on 16 vCPUs (AMD EPYC).", "HSE06 ground state, with core levels and field gradients, in VASP (169 atoms): 3,232 s on 16 vCPUs (AMD EPYC)."]}